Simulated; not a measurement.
{"material": "amorphous SiO₂/largely crystalline HfO₂ with an oxide layer of 75% Tc and 25% Ba", "family": "dipole layers between amorphous silica and largely crystalline hafnia", "design": {"dopant": "Tc", "codopant": "Ba", "share": 25}, "added_cations_1e14_per_cm2": {"Ba": 1.81, "Tc": 5.44}, "method": "Learned potentials made this structure. NEP89 quenched the two films, and PET-MAD relaxed them, and then, with every mass set to 25 u, melted the middle of the stack at 5000 K, held it at 3200 K for 4.5 ps, cooled it to 1400 K in 9 ps and then to 100 K, and relaxed it. r²SCAN at 500 eV (PAW, Γ point, dipole correction) then relaxed it for up to 12 steps, towards 0.12 eV/Å. Atoms tagged 0 stayed where the potentials put them, and those tagged 2 moved as one body. The undoped stacks' and crystalline oxides' values were calculated beforehand in the DFT code, with the same PAW files. A threshold shift is the vacuum step of a blank, which is the same stack with a layer of HfO₂, less this stack's. In trials with Tc alone, no chain of bonds joined the silica to the hafnia in 8 of 11 cells. The shift of such a cell is that of two separate faces with the oxide between them, and not of a bonded gate stack.", "check_against_measurements": "This method missed its check: for six elements, differences between mean shifts were 0.32 V off, where 0.25 was allowed and predicting no change gives 0.44. That supports a large change's direction, and not its size. The other quantities are unchecked. No measured shift was compared for Ba. No measured shift was compared for Tc.", "limits": "There is no silicon channel, gate metal or fixed charge, and the layer was put at the interface by hand. The potentials have no explicit long-range electrostatics. PET-MAD's energies favour large dipoles more than r²SCAN's do, so it probably exaggerates differences between layers. The slab's free faces can set its gap. The melt's height is fixed by an assumed volume for each oxide, which the added thickness mostly repeats.", "note": "This is one small glass. Its step scatters from glass to glass by 0.6 to 1.2 V, depending on the layer, so only the mean of many is a prediction. A state's shares are as the DFT code divides it among the atoms, and another division would give other shares.", "zero_of_the_shifts": "The blank only adds HfO₂ to HfO₂, which should shift nothing, yet its vacuum step lies 0.26 ± 0.05 V from that of the stack with no layer, for an unknown cause. So the zero of these shifts is unsure by about that much, and those from the blank were mostly more negative than the measured ones.", "r2SCAN": {"vacuum_step_hafnia_less_silica_eV": 0.077, "slab_gap_eV": 1.351, "highest_filled_state_shares": {"O": 0.95, "Si": 0.0, "Hf": 0.05, "Tc": 0.0, "Ba": 0.0}, "lowest_empty_state_shares": {"O": 0.48, "Si": 0.0, "Hf": 0.02, "Tc": 0.5, "Ba": 0.0}, "threshold_shift_V": -0.624, "largest_force_left_eV_per_angstrom": 1.183, "dopants": {"Ba": {"effective_coordination_number": 6.28, "oxygen_bond_angstrom": 2.718, "share_of_its_oxygens_on_Si": 0.13, "share_of_its_oxygens_on_Hf": 0.27}, "Tc": {"effective_coordination_number": 3.92, "oxygen_bond_angstrom": 1.719, "share_of_its_oxygens_on_Si": 0.0, "share_of_its_oxygens_on_Hf": 0.25}}, "Si_O_Si_bridges": 48, "oxygens_on_one_Si": 0, "O_O_bonds": 0}, "structure_from_the_learned_potentials": {"cell_angstrom": [10.5, 10.5, 32.0], "elements": "O O Si Si O O O O O Si O O O Si Si Si O O Si O Si O O Si O Si O Si O O O O O O O Si Si O Si O Si Si Si O O O Si Si O Si O O O O Si O O Si O O O O O O Si O O O O O Si O Hf O O O O Hf Hf Hf O O O O O Hf O Hf O Hf O O O O Hf Hf O O Hf O O O Hf Hf Hf O O O O Hf O O Hf O O Hf Hf O O O O O O O O Hf O Hf O O O O Hf O O O Hf Hf O Hf O O Hf O O O O Tc O O O O Ba O Ba Tc O O O Tc Tc O O O O Tc O O O O O O O O Tc", "tags": "0101110001010011111010110011101101100000001000010100000110111011010100112212122211112121211122221212111212221122211211221221111211121221222112121111111111111111111111111111111", "positions_angstrom": [[4.548, 9.423, 6.368], [9.818, 3.464, 9.458], [1.286, 8.733, 8.977], [0.617, 2.553, 9.84], [4.146, 1.817, 12.988], [3.665, 0.668, 10.684], [8.358, 1.677, 8.538], [8.595, 7.397, 7.832], [8.01, 4.345, 7.643], [4.377, 6.468, 10.344], [7.079, 8.586, 5.878], [0.474, 1.5, 11.061], [4.397, 6.359, 8.755], [4.321, 5.8, 7.258], [5.681, 8.452, 12.162], [3.66, 0.368, 12.299], [8.909, 8.668, 10.082], [7.923, 5.155, 12.322], [9.295, 5.895, 11.701], [0.946, 1.65, 8.52], [9.37, 7.354, 9.234], [2.76, 8.645, 8.29], [5.971, 1.338, 9.781], [4.187, 3.334, 12.357], [8.089, 6.135, 5.652], [7.242, 4.876, 6.299], [3.343, 5.701, 16.775], [4.419, 1.828, 9.838], [4.831, 7.957, 10.844], [6.336, 0.711, 5.396], [7.193, 9.092, 11.999], [2.88, 6.029, 10.89], [6.229, 2.314, 7.436], [2.2, 8.362, 16.446], [2.767, 4.114, 12.601], [0.662, 1.818, 6.909], [0.393, 9.435, 6.302], [3.767, 2.085, 8.37], [6.037, 2.273, 5.838], [2.039, 2.406, 6.334], [8.977, 3.139, 8.107], [6.831, 1.205, 8.436], [0.801, 10.487, 11.569], [0.237, 0.528, 6.003], [6.647, 10.227, 7.815], [4.456, 2.57, 5.697], [3.451, 2.866, 6.953], [8.786, 8.799, 11.701], [1.895, 8.942, 5.861], [1.865, 4.833, 11.406], [9.952, 2.892, 6.824], [6.951, 3.549, 5.326], [3.434, 4.455, 7.235], [9.718, 8.455, 5.709], [8.378, 7.651, 6.244], [4.423, 3.166, 10.762], [1.707, 3.688, 10.253], [3.227, 8.516, 6.716], [9.887, 9.914, 12.177], [0.329, 5.274, 11.873], [2.081, 0.037, 12.61], [3.613, 6.975, 6.388], [5.432, 4.253, 13.05], [5.623, 5.53, 10.846], [6.135, 9.835, 6.318], [8.961, 6.054, 10.115], [0.512, 7.299, 9.154], [9.262, 7.383, 12.366], [0.296, 9.447, 7.915], [5.799, 5.492, 6.692], [6.312, 5.505, 12.306], [1.306, 9.517, 10.371], [1.404, 0.155, 25.144], [5.239, 8.909, 24.665], [0.881, 7.148, 22.979], [0.036, 0.158, 26.617], [0.746, 8.557, 20.853], [9.242, 1.904, 26.244], [1.404, 7.155, 25.143], [9.242, 8.903, 26.247], [1.291, 5.294, 21.161], [6.597, 0.423, 19.285], [6.428, 0.142, 22.998], [3.413, 8.748, 20.906], [5.284, 7.158, 26.623], [7.456, 10.459, 21.195], [8.096, 0.154, 26.672], [5.036, 5.496, 22.583], [2.516, 1.905, 24.86], [7.414, 7.31, 21.096], [1.311, 2.046, 20.937], [3.782, 5.454, 20.667], [0.037, 7.158, 26.617], [8.096, 3.655, 26.671], [3.989, 8.903, 26.248], [6.653, 7.155, 25.149], [3.904, 3.69, 22.701], [10.489, 5.41, 24.66], [2.225, 7.214, 21.253], [7.764, 1.905, 24.861], [1.102, 6.279, 14.995], [3.31, 0.763, 15.545], [2.53, 3.595, 21.216], [1.404, 3.655, 25.143], [0.104, 1.829, 22.514], [8.096, 7.154, 26.674], [5.285, 0.157, 26.621], [7.765, 5.406, 24.86], [6.301, 5.531, 21.005], [5.082, 1.918, 22.539], [7.767, 8.904, 24.861], [5.285, 3.657, 26.623], [3.988, 5.404, 26.249], [1.251, 3.604, 23.036], [7.696, 8.588, 17.161], [3.989, 1.904, 26.25], [5.777, 2.207, 19.25], [8.502, 8.509, 22.22], [10.49, 8.909, 24.66], [5.238, 5.41, 24.666], [4.188, 2.362, 20.515], [0.036, 3.656, 26.615], [2.844, 3.656, 26.671], [3.928, 0.344, 22.535], [10.175, 9.77, 17.875], [7.642, 3.984, 21.199], [7.13, 3.568, 19.291], [6.654, 0.154, 25.15], [7.851, 6.543, 19.08], [6.339, 7.104, 22.998], [7.43, 5.892, 16.335], [2.844, 0.154, 26.672], [4.69, 8.994, 22.489], [10.489, 1.91, 24.658], [2.518, 8.905, 24.857], [1.116, 0.118, 23.073], [9.24, 5.405, 26.245], [6.653, 3.655, 25.149], [5.238, 1.91, 24.665], [10.405, 5.207, 22.566], [5.044, 6.894, 18.611], [2.843, 7.154, 26.67], [10.353, 9.067, 22.531], [2.516, 5.405, 24.859], [8.039, 0.715, 17.08], [6.083, 8.875, 21.061], [9.294, 3.403, 22.281], [0.58, 3.554, 18.368], [6.715, 1.979, 21.236], [2.169, 3.991, 19.058], [5.356, 1.92, 17.103], [9.111, 1.09, 19.551], [1.929, 10.395, 19.482], [0.652, 1.91, 17.925], [5.498, 4.33, 15.922], [2.515, 6.9, 15.663], [3.685, 7.068, 22.761], [4.613, 4.219, 18.391], [5.684, 9.924, 15.612], [8.674, 10.382, 18.418], [3.828, 5.761, 18.826], [9.87, 6.949, 17.22], [9.814, 3.861, 19.465], [4.079, 10.012, 17.883], [2.35, 6.724, 19.011], [4.631, 0.368, 16.515], [8.789, 5.79, 21.574], [8.283, 9.082, 19.742], [4.708, 9.671, 12.718], [6.002, 6.996, 12.951], [0.313, 4.445, 16.973], [9.284, 0.397, 22.045], [3.61, 7.153, 14.392], [6.473, 3.82, 22.973], [8.213, 6.984, 17.44]]}, "structure_after_r2SCAN": {"cell_angstrom": [10.5, 10.5, 32.0], "elements": "O O Si Si O O O O O Si O O O Si Si Si O O Si O Si O O Si O Si O Si O O O O O O O Si Si O Si O Si Si Si O O O Si Si O Si O O O O Si O O Si O O O O O O Si O O O O O Si O Hf O O O O Hf Hf Hf O O O O O Hf O Hf O Hf O O O O Hf Hf O O Hf O O O Hf Hf Hf O O O O Hf O O Hf O O Hf Hf O O O O O O O O Hf O Hf O O O O Hf O O O Hf Hf O Hf O O Hf O O O O Tc O O O O Ba O Ba Tc O O O Tc Tc O O O O Tc O O O O O O O O Tc", "tags": "0101110001010011111010110011101101100000001000010100000110111011010100112212122211112121211122221212111212221122211211221221111211121221222112121111111111111111111111111111111", "positions_angstrom": [[4.548, 9.423, 6.368], [9.81, 3.462, 9.457], [1.286, 8.733, 8.977], [0.618, 2.564, 9.834], [4.122, 1.858, 13.0], [3.661, 0.692, 10.705], [8.358, 1.677, 8.538], [8.595, 7.397, 7.832], [8.01, 4.345, 7.643], [4.37, 6.483, 10.346], [7.079, 8.586, 5.878], [0.483, 1.515, 11.053], [4.397, 6.359, 8.755], [4.321, 5.8, 7.258], [5.669, 8.462, 12.157], [3.644, 0.386, 12.32], [8.909, 8.674, 10.076], [7.89, 5.185, 12.324], [9.267, 5.9, 11.709], [0.946, 1.65, 8.52], [9.366, 7.353, 9.242], [2.76, 8.645, 8.29], [5.967, 1.331, 9.777], [4.169, 3.367, 12.308], [8.089, 6.135, 5.652], [7.242, 4.876, 6.299], [3.014, 4.627, 16.658], [4.418, 1.826, 9.834], [4.811, 7.98, 10.834], [6.336, 0.711, 5.396], [7.185, 9.09, 11.981], [2.867, 6.044, 10.874], [6.229, 2.314, 7.436], [1.787, 7.235, 16.727], [2.731, 4.097, 12.551], [0.662, 1.818, 6.909], [0.393, 9.435, 6.302], [3.767, 2.085, 8.37], [6.037, 2.273, 5.838], [2.039, 2.406, 6.334], [8.977, 3.139, 8.107], [6.831, 1.205, 8.436], [0.793, 10.5, 11.562], [0.237, 0.528, 6.003], [6.647, 10.227, 7.815], [4.456, 2.57, 5.697], [3.451, 2.866, 6.953], [8.779, 8.81, 11.696], [1.895, 8.942, 5.861], [1.84, 4.853, 11.378], [9.952, 2.892, 6.824], [6.951, 3.549, 5.326], [3.434, 4.455, 7.235], [9.718, 8.455, 5.709], [8.378, 7.651, 6.244], [4.424, 3.178, 10.727], [1.7, 3.713, 10.213], [3.227, 8.516, 6.716], [9.874, 9.934, 12.159], [0.308, 5.281, 11.843], [2.067, 0.049, 12.599], [3.613, 6.975, 6.388], [5.394, 4.246, 13.024], [5.606, 5.554, 10.868], [6.135, 9.835, 6.318], [8.94, 6.061, 10.117], [0.512, 7.299, 9.154], [9.265, 7.398, 12.349], [0.296, 9.447, 7.915], [5.799, 5.492, 6.692], [6.274, 5.52, 12.346], [1.3, 9.53, 10.362], [0.588, -1.412, 25.136], [4.423, 7.342, 24.657], [0.101, 5.587, 22.938], [-0.781, -1.408, 26.609], [0.065, 7.064, 20.843], [8.425, 0.338, 26.236], [0.587, 5.588, 25.135], [8.425, 7.336, 26.239], [0.547, 3.738, 21.07], [5.991, -1.015, 19.339], [5.633, -1.465, 22.967], [2.762, 7.079, 20.837], [4.468, 5.591, 26.615], [6.701, 8.889, 21.168], [7.28, -1.412, 26.664], [4.212, 3.927, 22.614], [1.7, 0.338, 24.852], [6.639, 5.699, 21.108], [0.63, 0.464, 20.921], [3.065, 3.909, 20.611], [-0.78, 5.591, 26.609], [7.279, 2.089, 26.663], [3.172, 7.337, 26.24], [5.836, 5.588, 25.141], [3.109, 2.127, 22.624], [9.672, 3.844, 24.652], [1.452, 5.663, 21.215], [6.948, 0.338, 24.853], [0.766, 5.35, 14.994], [3.387, 0.116, 15.215], [1.792, 2.027, 21.088], [0.587, 2.088, 25.135], [-0.602, 0.262, 22.476], [7.279, 5.587, 26.666], [4.468, -1.41, 26.614], [6.948, 3.839, 24.852], [5.507, 3.961, 21.048], [4.277, 0.341, 22.511], [6.95, 7.338, 24.853], [4.468, 2.09, 26.615], [3.172, 3.838, 26.241], [0.495, 2.052, 23.009], [7.515, 6.425, 16.83], [3.173, 0.337, 26.242], [5.236, 0.745, 19.281], [7.732, 7.014, 22.122], [9.673, 7.343, 24.652], [4.422, 3.843, 24.658], [3.517, 0.863, 20.425], [-0.781, 2.09, 26.607], [2.027, 2.089, 26.663], [3.166, -1.257, 22.404], [9.896, 7.888, 17.893], [6.866, 2.435, 21.377], [6.649, 2.039, 19.46], [5.837, -1.413, 25.142], [7.246, 4.971, 19.156], [5.531, 5.582, 22.983], [7.012, 3.729, 16.555], [2.028, -1.412, 26.664], [3.986, 7.401, 22.454], [9.672, 0.343, 24.65], [1.701, 7.339, 24.849], [0.341, -1.449, 23.066], [8.424, 3.838, 26.237], [5.836, 2.089, 25.141], [4.421, 0.344, 24.657], [9.705, 3.649, 22.548], [4.438, 5.532, 18.845], [2.027, 5.588, 26.662], [9.593, 7.523, 22.494], [1.7, 3.839, 24.851], [7.622, -1.352, 16.985], [5.371, 7.299, 20.982], [8.605, 1.841, 22.2], [0.477, 1.824, 17.671], [5.974, 0.445, 21.33], [1.583, 2.381, 18.938], [5.348, 0.632, 17.077], [8.933, -0.482, 19.259], [1.505, 8.89, 19.498], [0.745, 0.148, 17.499], [4.77, 2.859, 15.723], [2.167, 5.933, 15.721], [2.876, 5.487, 22.753], [4.031, 2.882, 18.226], [5.29, 8.651, 15.54], [8.448, 8.649, 18.369], [3.261, 4.353, 18.857], [9.518, 4.705, 17.478], [9.352, 2.059, 18.096], [3.506, 9.137, 17.624], [1.715, 5.189, 18.871], [4.381, -0.697, 16.343], [8.004, 4.243, 21.716], [7.663, 7.58, 19.583], [4.714, 9.701, 12.709], [5.951, 7.021, 12.951], [0.848, 2.576, 16.191], [8.564, -1.126, 21.905], [3.208, 6.454, 14.483], [5.646, 2.256, 23.038], [7.855, 4.923, 17.505]]}, "run_times": ["melt and quench of 2 cells with the learned potential PET-MAD, 64 runs (175 atoms): 2,248 to 10,662 s each on 4 vCPUs (AMD EPYC, Intel Xeon).", "r²SCAN relaxation, 127 runs (175 atoms): 218 to 2,602 s each on 16 vCPUs (AMD EPYC, Intel Xeon).", "HSE06 single point, 2 runs (175 atoms): 895 to 1,028 s each on 16 vCPUs (AMD EPYC)."]}